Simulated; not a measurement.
{"property": "binding of a point defect to a dislocation", "host": "Si", "host_structure": "diamond-cubic", "dislocation": "30° Shockley partial", "burgers_vector": "1/6⟨112⟩, 2.22 Å long", "line": "⟨110⟩", "glide_plane": "{111}", "form": "glide set, with its core atoms paired along the line", "defect": "Si vacancy", "series": ["Substitutes for Si, and its vacancy, at the 30° Shockley partial in Si, by defect", "Si vacancy at the dislocations of Si, by dislocation", "A vacancy at the 30° Shockley partial in diamond-cubic elements, by host"], "definition": "The defect's energy in the perfect crystal less that at its best place found at the core, each over the same cell without it, so that a positive value means attraction. The defect is defined by the atoms added and removed, and may take any shape. The main value has the Fermi level at the middle of each method's own gap, and on each side the charge that HSE06 makes stable there, among those found. The cores' own bands keep their filling.", "cell": "A periodic cell of 576 atoms, 15.4 Å long along the line, has two straight dislocations of opposite sign, joined by a ribbon of intrinsic stacking fault. Each lies 18 Å from the nearest other, and the cell was strained to cancel its mean stress, except along the line. One dislocation takes the defect.", "method": "Plane-wave PAW DFT in our DFT code, at 0 K, with no vibrations or spin–orbit coupling. Every run has a cutoff of 330 eV (the middle of its fade, and below the program's default for many elements) and Gaussian smearing of 0.01 eV. r²SCAN relaxed the structures, at its own lattice. The values in HSE06 and a dielectric-dependent r²SCAN hybrid (8.5% exact exchange, which is 1/ε∞ in r²SCAN) are single points on those. Each supercell's energy follows our DFT code's search for lower electronic states, magnetic ones included. The reference is a perfect supercell of 576 atoms with the same length along the line. Forces are under 0.02 eV/Å, at the k-point (¼, ¼, ¼). Charged cells have Kumagai and Oba's correction, with r²SCAN's static permittivity (a mean of 11.7), and the two cells are aligned by the potential at the atoms farthest from the cores. A charge counts only where our own test finds its carriers bound to the defect, and not spread through the cell or along a core. A carrier that only a hybrid's own relaxation would trap is missed.", "search": "At the core the learned potential PET-MAD made 79 relaxations, from unlike sites and from random leaps. At each charge of the main search another learned potential relaxed 59 starts. DFT relaxed 9 structures: the lowest of those and some sites picked for their strain or bonding, and at other charges its own lowest. The perfect crystal was searched likewise, with 15 in DFT.", "known_errors": "This kind of calculation missed its small check against measurements. In Si, r²SCAN binds neutral O 44% and neutral B 90% more strongly than measured, and neutral Au 53% more weakly, though measurements average over sites. A weaker check of sites, mostly against images of nitride alloys, passed with 9 of 10: in eight cases in GaN, AlN and diamond (four from one experiment) r²SCAN puts the solute on the observed side of the core, as its size alone would, and in GaN it picks the dislocation that gathers more Al, but not the one that gathers more Mg. Binding energies in other hosts, and the charge levels, are unchecked. In 15 repeats, a cell with 1.8 times the atoms changed r²SCAN's binding by 0.025 eV (3%) on average, and by up to 0.08 eV (20%) for a charged dopant in GaAs. In 5, a longer line changed it by 0.016 eV (1%) on average. In 29 random cases, two searches from different seeds, one twice as wide and neither with exchanges of atoms, gave main values within 0.05 eV in 25. For a vacancy and an interstitial in SiC they differed by 0.6 and 0.7 eV (19 and 66%). In 6 cases the energy at some charge differed by over 0.1 eV, so the other charges and the levels are less sure. On 67 bindings in 14 semiconductors, r²SCAN in VASP differed by 0.024 eV (2%) on average, and at most by 0.18 eV (43%), for Cu in InP. That leaves out five in which VASP ended in another spin state, and those in which it gave no value. In 58 tests of r²SCAN, PBEsol and RPBE on small cells, these settings gave forces within 0.5% of those at 600 eV with the default cores.", "charge": {"at_the_core": 0, "in_the_perfect_crystal": 0}, "binding_energy_eV": {"r²SCAN": 1.72, "HSE06": 1.83, "dielectric-dependent r²SCAN hybrid": 1.81}, "agreement": "All find attraction. They span 0.11 eV, or 6% of their mean size.", "by_charge": {"+2": {"r²SCAN at the core": "not calculated", "r²SCAN in the perfect crystal": "4 Si at 2.33–2.39 Å from the defect's middle, 0.0 μB, and metastable, as freeing carriers to a band gains 0.08 eV"}, "+1": {"r²SCAN at the core": "not calculated", "r²SCAN in the perfect crystal": "4 Si at 2.23–2.38 Å from the defect's middle, 1.0 μB"}, "0": {"r²SCAN at the core": "4 Si at 2.11–2.30 Å from the defect's middle, 0.0 μB", "r²SCAN in the perfect crystal": "4 Si at 2.08–2.09 Å from the defect's middle, 0.0 μB", "binding_eV": {"r²SCAN": 1.72, "HSE06": 1.83}}, "−1": {"r²SCAN at the core": "4 Si at 2.10–2.27 Å from the defect's middle, 1.0 μB", "r²SCAN in the perfect crystal": "4 Si at 1.97–2.15 Å from the defect's middle, 1.0 μB", "binding_eV": {"r²SCAN": 1.54, "HSE06": 1.6}}, "−2": {"r²SCAN at the core": "4 Si at 1.23–2.41 Å from the defect's middle, 0.0 μB, but not stable while the clean core is neutral, so the core itself may hold these carriers", "r²SCAN in the perfect crystal": "a central Si with 6 Si at 2.64–2.66 Å, 0.0 μB"}}, "charge_levels": {"about": "Transitions between the charges that count, in eV above the perfect crystal's valence edge, so with no shallow, hydrogen-like ones. HSE06 has only the charges that r²SCAN makes stable, or nearly so, in or near its gap, at the core or in the crystal. The core's are given only within the window in which the clean core stays neutral, as judged by the clean array's bands and by opening a bond to trap two carriers.", "r²SCAN": {"crystal's_gap": 0.77, "in_the_perfect_crystal": {"+1/0": 0.03, "0/−1": 0.56, "−1/−2": 0.71}, "window": [0.14, 0.73], "at_the_core": "none found", "binding_eV_with_the_Fermi_level_at_the_window's_ends": [1.72, 1.52]}, "HSE06": {"crystal's_gap": 1.15, "in_the_perfect_crystal": {"+2/+1": 0.07, "+1/0": 0.12, "0/−1": 0.79, "−1/−2": 0.94}, "window": [0.16, 1.11], "at_the_core": {"0/−1": 1.02}, "binding_eV_with_the_Fermi_level_at_the_window's_ends": [1.83, 1.43]}}, "by_place": {"about": "r²SCAN's binding at each unlike place that it relaxed, with the charge 0 there and in the perfect crystal. A vacancy that hopped has no volume here.", "columns": ["x from the core's middle (Å)", "y", "the clean site's volume (% over the crystal's)", "nearest atoms", "binding (eV)"], "rows": [[2.0, -0.2, 8.2, "4 Si at 2.11–2.30 Å from the defect's middle", 1.72], [-1.9, -0.2, 8.3, "4 Si at 2.13–2.29 Å from the defect's middle", 1.6], [0.1, 0.8, null, "4 Si at 1.91–2.34 Å from the defect's middle", 1.58], [0.1, 0.8, 1.1, "4 Si at 1.91–2.34 Å from the defect's middle", 1.58], [-9.5, -8.8, 0.1, "4 Si at 2.05–2.19 Å from the defect's middle", -0.05, "between the dislocations"]]}, "structures_in_r²SCAN": {"about": "Of the main states. Atoms are given in Å from the middle of the defect, with z along the line, and at the core y normal to {111}. The crystal's nearest neighbours are 2.36 Å apart.", "clean_core": {"period_ang": 7.7, "in_7.70_ang_of_line": {"rings_of_3_4_5_or_7_atoms": {"5": 3}, "atoms_without_their_four_usual_neighbours": {}}, "shortest_and_longest_bonds_ang": {"Si–Si": [2.31, 2.46]}, "least_and_greatest_bond_angle_deg": [90, 126]}, "at_the_core": {"ang_from_the_core's_middle": 2.0, "side": "level with its middle", "clean_site's_Voronoi_volume_percent_over_the_crystal's": 8.2, "clean_site's_neighbours": {"Si": 4}, "electron's_potential_energy_at_the_clean_site_over_the_far_atoms'_eV": -0.14, "nearest_atoms": "4 Si at 2.11–2.30 Å from the defect's middle", "ang_off_its_site": 0.0, "host_atoms_that_moved_over_0.3_bonds": 0, "moment_added_to_the_cell_muB": 0.0, "atoms": ["Si 1.01 0.34 -1.82", "Si -0.06 -2.01 -0.74", "Si 0.91 0.89 1.89", "Si -1.59 1.03 1.30", "Si 0.89 -2.97 1.31", "Si 1.25 2.88 -1.69", "Si 3.17 0.02 1.67", "Si -1.87 3.22 0.46", "Si -3.71 0.03 0.71", "Si -2.38 -2.93 -0.92", "Si 0.12 0.00 3.90", "Si 3.31 -0.10 -2.08", "Si 0.16 -0.11 -3.97", "Si 0.30 3.99 0.19", "Si -0.19 -2.30 3.32", "Si 1.33 3.20 2.12", "Si 0.95 -3.20 -2.50", "Si 3.17 -2.35 1.49"]}, "in_the_perfect_crystal": {"nearest_atoms": "4 Si at 2.08–2.09 Å from the defect's middle", "moment_added_to_the_cell_muB": 0.0, "relaxation_volume_from_the_cell's_pressure_ang3": -21.2, "atoms": ["Si -1.02 0.41 1.77", "Si -0.14 -2.06 0.26", "Si 1.90 0.82 -0.27", "Si -0.73 0.82 -1.78", "Si -1.05 2.90 1.81", "Si 3.12 0.02 1.75", "Si -3.08 0.02 -1.81", "Si 1.02 -2.95 -1.75", "Si 2.21 3.15 -0.08", "Si -2.23 -3.13 0.07", "Si -0.02 -0.06 3.85", "Si -3.32 -0.06 1.95", "Si -1.05 3.15 -1.95", "Si 0.05 0.04 -3.85", "Si 1.07 -3.13 1.98", "Si 3.31 0.04 -1.98"]}}, "run_times": ["r²SCAN relaxation of the host alone in the dipole's cell, with a search for lower electronic states, in our DFT code (576 atoms): 293 s on 32 vCPUs (AMD EPYC).", "a search of a defect's sites and shapes, with the learned potential PET-MAD, 2 runs (576 atoms): 171 to 457 s each on 16 vCPUs (AMD EPYC, Intel Xeon).", "r²SCAN relaxation of the defect in the dipole's cell, with a search for lower electronic states, in our DFT code, 9 runs (575 atoms): 358 to 4,221 s each on 32 vCPUs (AMD EPYC, Intel Xeon).", "relaxations with a learned potential, and not DFT, 9 runs (575 atoms): 5 to 15 s each on one shared H100.", "HSE06 single point of the defect in the dipole's cell, with a search for lower electronic states, in our DFT code, 3 runs (575 atoms): 46 to 55 s each on one H100.", "HSE06 single point of the host alone in the dipole's cell, with a search for lower electronic states, in our DFT code (576 atoms): 46 s on one H100.", "r²SCAN relaxation of carriers that the clean core traps, in the dipole's cell, with a search for lower electronic states, in our DFT code, 2 runs (576 atoms): 335 to 360 s each on 32 vCPUs (AMD EPYC).", "dielectric-dependent r²SCAN hybrid single point of the defect in the dipole's cell, with a search for lower electronic states, in our DFT code (575 atoms): 60 s on one H100.", "dielectric-dependent r²SCAN hybrid single point of the host alone in the dipole's cell, with a search for lower electronic states, in our DFT code (576 atoms): 57 s on one H200.", "r²SCAN relaxation of the host alone in the perfect supercell, with a search for lower electronic states, in our DFT code (576 atoms): 321 s on 32 vCPUs (AMD EPYC).", "r²SCAN relaxation of the defect in the perfect supercell, with a search for lower electronic states, in our DFT code, 11 runs (575 atoms): 535 to 1,162 s each on 32 vCPUs (AMD EPYC).", "r²SCAN relaxation of the defect in the perfect supercell, with a search for lower electronic states, in our DFT code, 4 runs (575 atoms): 35 to 52 s each on one H100.", "HSE06 single point of the defect in the perfect supercell, with a search for lower electronic states, in our DFT code, 2 runs (575 atoms): 50 to 51 s each on one H100.", "HSE06 single point of the host alone in the perfect supercell, with a search for lower electronic states, in our DFT code (576 atoms): 47 s on one H100.", "HSE06 single point of the defect in the perfect supercell, with a search for lower electronic states, in our DFT code, 3 runs (575 atoms): 43 to 54 s each on one H200.", "dielectric-dependent r²SCAN hybrid single point of the defect in the perfect supercell, with a search for lower electronic states, in our DFT code (575 atoms): 54 s on one H200.", "dielectric-dependent r²SCAN hybrid single point of the host alone in the perfect supercell, with a search for lower electronic states, in our DFT code (576 atoms): 56 s on one H200."]}